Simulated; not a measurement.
{"formula": "Sr2ZnSi2O7", "space_group": "P-42_1m", "property": "point defect", "of": {"defect": "Sr vacancy"}, "method": {"name": "HSE06 supercell at one k-point, with the atoms held where r²SCAN left them after a search in PBEsol, and corrected for its size", "program": "VASP 6.6.1, with our DFT code for the band gap and the permittivities, and pydefect 0.10.1 for the correction", "known_error": "This sort of defect wasn't checked systematically, but donors' levels deeper than 0.1 eV were 0.3 eV from measured ones on average, and anion vacancies' 0.5 eV; it binds localised holes less deeply than our study in r²SCAN, by up to 2 eV in the widest gaps."}, "notes": ["Charges from +2 to −2 were calculated, in a supercell of 48 atoms whose images lie 9.5 Å apart. There, at one mean-value k-point, away from Γ, VASP relaxed 34 defect structures with PBEsol, and then, with r²SCAN, the best at each charge that the defect held. A relaxation stops, often at its first step in the second functional, once it is predicted to gain under 4 meV more in the first or 8 meV in the second, and that gain is counted. One that runs out of steps may have up to 50 meV left. The size correction (after Kumagai and Oba) uses a static permittivity of 6.9 to 8.8 by axis.", "Only the nearest neighbours are listed, so longer bonds may be left out.", "The remaining notes are on the crystal's structure and ground state.", "The gap in r²SCAN is typically 20 to 30% too narrow, by our tests."], "caution": "Some of these results are doubtful; see the notes after them.", "values": {"host_band_gap_eV": 5.81, "stable_charges": [0, -1, -2], "transition_levels": [{"charges": "0/-1", "above_valence_band_eV": 0.91, "below_conduction_band_eV": 4.91}, {"charges": "-1/-2", "above_valence_band_eV": 1.0, "below_conduction_band_eV": 4.81}]}, "structure": {"cell": {"a": 8.002, "c": 5.169}, "sites": [["Sr", "4e", 0.1655, 0.6655, 0.4931], ["Zn", "2a", 0, 0, 0], ["Si", "4e", 0.3613, 0.8613, 0.0529], ["O", "2c", 0, 0.5, 0.8393], ["O", "4e", 0.3603, 0.8603, 0.7432], ["O", "8f", 0.0799, 0.1903, 0.8012]], "relaxed_in": "r²SCAN", "starting_structure": "a calculated one from the Materials Project"}, "ground_state": {"method": "r²SCAN", "program": "our DFT code", "energy_above_hull_meV_per_atom": 0, "magnetic_order": "none"}, "notes_on_the_results": {"notes": ["VASP then ran HSE06 on two of the defect's structures and on the perfect cell, with the atoms held. Those are the states that were stable in r²SCAN or might become so. The valence-band top is the perfect cell's highest level, moved by r²SCAN's step from its k-point to the true top, and the gap of 5.8 eV is HSE06's by our DFT code.", "A hybrid can put a charge's structures and spins in another order than r²SCAN does, and tends to favour bonds between anions. So any other one that r²SCAN had relaxed was to be repeated too, if by r²SCAN's differences of energy it would come within 0.2 eV of being stable in HSE06, within 0.5 eV at a charge that HSE06 hadn't yet run, or within 0.8 eV where it has more such bonds than r²SCAN's choice. That added one run, at a charge of 0. By that, the charge of 0 comes out stable too.", "As the Fermi level rises through the gap, the defect's charge goes from 0 to −1, then −2. (0/−1) lies 0.91 eV above the valence-band top and 4.91 eV below the conduction-band bottom. (−1/−2) lies 1.00 eV above the valence-band top and 4.81 eV below the conduction-band bottom. No positive state was found to be stable in the gap.", "Counting from the valence-band top, the study from r²SCAN's energies, in the same gap, has (0/−1) not settled; (−1/−2) at 1.96 eV. That study's energy at a charge of −1 isn't plain r²SCAN's, whose self-interaction tends to spread a carrier. The trapped hole's energy is taken from its orbital, as calculated in the same structure without that carrier.", "At a charge of −2, its 8 nearest O (at first 2.55 to 2.78 Å away) move by up to 0.3 Å outwards and 0.2 Å inwards. At a charge of −1, with one unpaired electron and 81% of the atoms' spin on one O, its 8 nearest O (at first 2.55 to 2.78 Å away) move by up to 0.3 Å outwards and 0.2 Å inwards. At a charge of 0, one O atom nearby moves 1.9 Å towards the site, and then has 1 Si at 1.59 Å, while one other O atom moves 1.8 Å, and two O have formed a bond of 1.50 Å.", "At a charge of 0, HSE06 leaves a force of 1.1 eV/Å, net of any in the perfect cell, on an atom, so that state might gain up to some tenths of an eV by relaxing. With self-interaction taken out, the study in r²SCAN traps a hole 1.96 eV from the valence-band top, at a charge of −1. Methods can differ by half an eV or more on such a carrier, even on one structure.", "At a charge of +2 at least one starting structure didn't settle, or rearranged the whole cell, and is left out. At a charge of 0 or above, the vacancy's holes can bond the anions around it in many ways. So further starting structures brought those anions together, or moved one towards the empty site. The most promising new structures, if any, were also relaxed in r²SCAN, and count where it finds them clearly lower. A still lower one isn't ruled out.", "The charge −1 is stable by only 0.04 eV, which is within this method's error, so it may not be stable at all. HSE06 often makes so wide a gap too narrow, by a few tenths of an eV or, in the widest, by over 2 eV, so levels may lie further from one edge or both than is given, and one just inside the true gap may be missed."]}, "run_times": {"this_property": ["Our DFT code, r²SCAN single point (24 atoms, 24 k-points): 7 s on 4 vCPUs (AMD EPYC 9R45).", "Our DFT code, HSE06 single point (24 atoms, 16 k-points): 37 s on 16 vCPUs (Intel Xeon).", "Our DFT code, r²SCAN single point with band energies (24 atoms, 54 k-points, bands at 4 k-points): 20 s on 4 vCPUs (Intel Xeon).", "Our DFT code, r²SCAN DFPT Γ-point phonons, permittivity and Born charges with their ground state (24 atoms, 24 k-points, further k-points of its own for the field's response): 2.5 min on 4 vCPUs (Intel Xeon 6975P-C).", "pydefect, finite-size charge corrections, 33 runs: 1 to 3 s each on 4 vCPUs, summing to 71 s.", "Its runs, timed or not, include those on the perfect crystal, and the semilocal search for the defect's structures."]}}